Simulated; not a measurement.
{"formula": "CaSnVF6", "space_group": "P-31c", "property": "refractive index and optical absorption", "method": {"name": "r²SCAN+U by independent particles, moved to HSE06's gap, without excitons, local fields, phonons or spin–orbit coupling", "program": "dft", "known_error": "We have no test on magnets, and in our tests on 54 other crystals with direct gaps over 1.2 eV, it missed the refractive index measured below the gap by 3% on average."}, "notes": ["In a magnet one shift for all transitions is crude, and those within an ion's own shell, which colour many such crystals, are missing.", "The onsets share the error of HSE06's gap. In our tests on 44 magnetic insulators of 3d metals, HSE06 missed the measured gap, mostly an edge of absorption, by 0.7 eV on average, and was usually too wide.", "The remaining notes are on the crystal's structure and ground state.", "In our tests on five chlorides and bromides, the gap in r²SCAN with a U was up to 1.5 eV too narrow. We have tested no fluoride, whose gap may be several eV too narrow.", "r²SCAN+U can choose the wrong magnetic order, or give one to a crystal that really has none."], "caution": "The crystal's structure or ground state is in some doubt; see the notes after the results.", "values": {"refractive_index_at_long_wavelengths": 1.64, "electronic_permittivity": 2.68, "refractive_index_at_589_nm": 1.67, "refractive_index_at_589_nm_by_polarisation": {"across c": 1.68, "along c": 1.66}, "birefringence_at_long_wavelengths": 0.016, "birefringence_at_589_nm": 0.016, "abbe_number": 24, "onset_of_direct_absorption_at_1_per_μm_eV": 3.27, "onset_above_band_gap_eV": 0.4, "onset_of_direct_absorption_at_10_per_μm_eV": 5.85, "direct_absorption_at_589_nm_per_μm": 0, "efficiency_of_an_ideal_solar_cell_0.5_μm_thick_by_direct_absorption_percent": 2.7}, "structure": {"cell": {"a": 5.732, "c": 9.823}, "sites": [["Ca", "2c", "1/3", "2/3", 0.25], ["Sn", "2b", 0, 0, 0], ["V", "2d", "2/3", "1/3", 0.25], ["F", "12i", 0.0217, 0.3615, 0.6361]], "relaxed_in": "r²SCAN+U (U = 1 eV on V)", "starting_structure": "a calculated one from the Alexandria database"}, "ground_state": {"method": "r²SCAN+U", "program": "dft", "energy_above_hull_meV_per_atom": 126, "magnetic_order": "ferromagnetic", "kind_of_order_is_decided_in_this_method": false}, "notes_on_the_results": {"notes": ["Every transition is moved up by 0.91 eV, which makes the least direct gap 2.91 eV, as in HSE06. The band gap in HSE06 is 2.87 eV, and without phonons nothing is absorbed between the two.", "The transition across r²SCAN+U's least direct gap, at Γ, is forbidden or nearly so: its Kane energy 2|p|²/m is under 0.01 eV. The first transition at that point whose mean Kane energy is 1 eV or more lies 2.37 eV higher.", "Direct absorption that is under 1 per μm, but can still matter in a thick piece, begins at the least direct gap of 2.91 eV.", "Some polarisation reaches 1 per μm at 3.24 eV, and at 3.41 eV all of them do, a spread of 0.18 eV. By axis, it is first reached at 3.24 eV across c and 3.41 eV along c.", "Up to 10 eV, the mean ε₂, smoothed by 0.1 eV, has peaks of 0.32 at 3.7 eV, 3.7 at 6.3 eV, 4.4 at 7.1 eV and 0.49 at 8.2 eV.", "Sunlight (AM1.5G) offers 2.6 mA/cm² above the band gap of 2.87 eV, of which a film 500 nm thick on a mirror, with no reflection at its front, absorbs 1.1. With only the radiative loss of a perfect absorber with that gap, a film's efficiency would be 2.7%.", "The remaining notes are on the crystal's structure and ground state.", "The magnetic order is undecided, since the lowest states are too close to rank with confidence.", "The gap depends on the order: in r²SCAN+U and on the same k-points, another state, with opposed spins and no net moment, has a gap that is 0.08 eV wider."]}, "run_times": {"this_property": ["HSE06 single point with band energies (18 atoms, 48 k-points, bands at 4 k-points, spin-polarised): 65 s on 16 vCPUs (AMD EPYC).", "r²SCAN+U single point with independent-particle optics, 2 runs (18 atoms, 196 k-points, spin-polarised): 25 s (1 k-point for the optics, 47 empty bands) and 7.9 min (79 empty bands, k·p interpolation between the k-points) on 16 vCPUs (AMD EPYC).", "Together these used 2.5 vCPU-hours."]}}